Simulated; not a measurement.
{"formula": "Rb3Np3ZrS8", "space_group": "R-3m", "property": "effective masses", "method": {"name": "r²SCAN+rVV10 without spin–orbit coupling or phonons, as the bare bands' conductivity masses, averaged over each edge's carriers at 300 K", "program": "The DFT code and BoltzTraP2 26.3.1", "known_error": "We have no test on magnets or on f bands, whose masses depend strongly on the functional."}, "notes": ["A carrier's mass is the harmonic mean over directions.", "The distance to the next band is the least at one k-point, among the states within 0.1 eV of the edge.", "A density-of-states mass is that of one band with both spins which would hold as many carriers.", "Spin–orbit coupling splits a degenerate valence top, and can make the holes' density-of-states mass lighter.", "The moments are held in their order, which a real crystal may have lost at 300 K. Another order, even of nearly the same energy, can halve or double a heavy mass.", "In reality an actinide's 5f bands are much changed by spin–orbit coupling and by correlation, which are left out, so the figures for any edge that is made of them are only a rough guide.", "The remaining notes are on the crystal's structure and ground state.", "A partly filled 5f shell has several states in r²SCAN, and a calculation can end in one that is up to 0.1 eV per atom above the lowest, with another gap and another ranking of the magnetic orders.", "The ground state's moments on neptunium are the spins alone, without the orbital moments that spin–orbit coupling brings. The real moments on neptunium, and their order, may be quite different, or they may vanish.", "r²SCAN puts the filled 5f levels of neptunium too high and the empty ones too low, so the real gap may be much wider than r²SCAN's.", "With spin–orbit coupling a gap in r²SCAN+rVV10 is usually too narrow, so it needn't be nearer the real one than the gap without.", "r²SCAN+rVV10 can choose the wrong magnetic order, or give one to a crystal that really has none."], "caution": "Some of these results are doubtful; see the notes after them.", "structure": {"cell": {"a": 8.099, "c": 23.141}, "sites": [["Rb", "9d", 0.5, 0, 0.5], ["Np", "9e", 0.5, 0, 0], ["Zr", "3a", 0, 0, 0], ["S", "6c", 0, 0, 0.2678], ["S", "18h", 0.1555, 0.8445, 0.062]], "relaxed_in": "r²SCAN+rVV10", "starting_structure": "a calculated one from the Alexandria database"}, "values": {"electron_mass_mₑ": 0.44, "electron_masses_by_direction_mₑ": {"in the ab plane": 0.33, "along c": 1.4}, "electron_density_of_states_mass_mₑ": 0.3, "effective_density_of_conduction_states_at_300_K_per_cm3": 4e+18, "conduction_bottom_at": "Γ", "distance_to_the_next_conduction_band_of_its_spin_eV": 0.24, "distance_to_the_conduction_bottom_of_the_other_spin_eV": 0.35, "hole_mass_mₑ": 1.1, "hole_masses_by_direction_mₑ": {"in the ab plane": 0.75, "along c": 22}, "hole_density_of_states_mass_mₑ": 1.6, "effective_density_of_valence_states_at_300_K_per_cm3": 5.2e+19, "valence_top_at": "Γ", "distance_to_the_next_valence_band_of_its_spin_eV": 0.0, "distance_to_the_valence_top_of_the_other_spin_eV": 2.16}, "ground_state": {"method": "r²SCAN+rVV10", "program": "dft", "energy_above_hull_meV_per_atom": 12, "magnetic_order": "ferromagnetic", "kind_of_order_is_decided_in_this_method": false}, "notes_on_the_results": {"notes": ["Spin–orbit coupling, which is left out, takes much of r²SCAN+rVV10's gap, so the real masses may be far from these, and even several times lighter.", "Two bands of one spin meet at the valence top, to within 5 meV.", "The gap of these bands, 0.21 eV, is well under HSE06's, 0.95, so their edges may be other states than the real ones, or have other shapes.", "The remaining notes are on the crystal's structure and ground state.", "The magnetic order is undecided, since the lowest states are too close to rank with confidence.", "The gap depends on the order: in r²SCAN+rVV10 and on the same k-points, another state, with opposed spins and no net moment, has a gap that is 0.09 eV wider."]}, "run_times": {"this_property": ["r²SCAN+rVV10 single point with band energies, 6 runs (15 atoms, 100 k-points, spin-polarised): from 67 s (bands at 32 k-points) to 4.0 min (bands at 320 k-points) on 16 vCPUs (Intel Xeon), summing to 14 min.", "BoltzTraP2, band interpolation and Boltzmann transport (15 atoms, 9 bands, 355 irreducible k-points): 9 s on 4 vCPUs (AMD EPYC).", "Together these used 3.7 vCPU-hours."]}}